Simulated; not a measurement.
{"formula": "PbAlIO6", "space_group": "P312", "property": "lattice thermal conductivity", "of": {"temperature_K": 600}, "method": {"name": "the phonons' Boltzmann equation with three-phonon, four-phonon and isotope scattering, and wave-like tunnelling between branches, on forces from r²SCAN", "program": "The DFT code, phono3py 4.13 and FourPhonon 1.3, with our own scripts for the force constants", "known_error": "In our test of r²SCAN near 300 K on 44 crystals that are bonded in three dimensions, it lay typically 13% above single crystals' measured values and 50% above polycrystals', and one in ten was off by a factor of 2."}, "notes": ["The crystal is taken as perfectly ordered, and any mixing of its elements on one kind of site, as in a solid solution, would usually lower the conductivity, and greatly if their masses differ widely.", "The conductivity is a mean over directions, for the perfect lattice as it is at 0 K, whether or not that survives to this temperature.", "The force constants were fitted to the forces in 158 randomly displaced supercells, with Born charges found by perturbation theory with r²SCAN.", "The strongest bonds set the cubic forces' share, which says little of a loosely held atom.", "The carriers' medians are weighted by the heat that each mode carries, and that of the free path needn't be the product of the other two. These medians follow whichever modes still carry the heat, so more scattering can raise them.", "The carriers' speed along a direction is only its part that way, and the figures that name no direction are of the mean.", "Branches are counted from the lowest at each wavevector.", "The phonons' mesh has 1,089 wavevectors, and a listed mode's share of the heat is that of all its equivalent wavevectors together. The modes nearest Γ also stand for the longer waves that the mesh misses, so their shares, and those of the lowest frequencies, depend on the mesh.", "Tunnelling between branches is in the conductivity, and is left out of the shares of the heat and of the medians.", "Wavevectors q are in the reciprocal axes of the conventional cell.", "The vibrations are calculated without spin–orbit coupling, which can shift them with such heavy atoms.", "The remaining notes are on the crystal's structure and ground state.", "The gap in r²SCAN is typically 20 to 30% too narrow, by our tests."], "values": {"conductivity_W_per_m_K": 2.8, "conductivity_by_axis_W_per_m_K": {"a": 3.3, "b": 3.3, "c": 1.6}, "isotopically_pure_conductivity_W_per_m_K": 2.8, "conductivity_in_100_nm_grains_W_per_m_K": 2.4, "conductivity_by_axis_within_one_100_nm_grain_W_per_m_K": {"a": 2.9, "b": 2.9, "c": 1.3}, "frequency_below_which_heat_is_carried_in_100_nm_grains_cm-1": {"50%": 106, "90%": 401}, "percent_of_heat_by_the_lowest_three_branches_in_100_nm_grains": 36, "lattice_thermal_diffusivity_mm2_per_s": 0.99, "isochoric_heat_capacity_MJ_per_m3_K": 2.8, "heat_carriers": {"median_free_path_nm": 5.2, "median_speed_km_per_s": 2.3, "median_lifetime_ps": 2.9, "percent_of_heat_capacity_that_carries_half_the_heat": 3.1}, "heat_carriers_along_the_best_direction": {"median_speed_km_per_s": 1.9, "median_lifetime_ps": 2.1, "percent_of_heat_capacity_that_carries_half_the_heat": 1.9}, "heat_carriers_along_the_worst_direction": {"median_speed_km_per_s": 1.8, "median_lifetime_ps": 5.7, "percent_of_heat_capacity_that_carries_half_the_heat": 0.32}, "frequency_below_which_heat_is_carried_cm-1": {"50%": 90, "90%": 362}, "percent_of_heat_by_frequency_cm-1": {"0 to 100": 55, "100 to 200": 25, "200 to 300": 8, "300 to 400": 4, "400 to 500": 3, "500 to 600": 1, "over 600": 4}, "percent_of_heat_by_branch": {"1": 14, "2": 14, "3": 18, "4": 11, "5": 7, "6": 12, "7 to 27": 25}, "modes_that_carry_the_most_heat": [{"branch": 3, "at": "q = (1/11, 0, 0)", "equivalent_wavevectors": 6, "frequency_cm-1": 41, "speed_km_per_s": 5.3, "lifetime_ps": 16, "percent_of_heat": 6.5}, {"branch": 1, "at": "q = (1/11, 0, 1/9)", "equivalent_wavevectors": 12, "frequency_cm-1": 27, "speed_km_per_s": 2.8, "lifetime_ps": 26, "percent_of_heat": 5.1}, {"branch": 2, "at": "q = (1/11, 0, 1/9)", "equivalent_wavevectors": 12, "frequency_cm-1": 27, "speed_km_per_s": 2.9, "lifetime_ps": 22, "percent_of_heat": 4.5}, {"branch": 2, "at": "q = (1/11, 0, 0)", "equivalent_wavevectors": 6, "frequency_cm-1": 24, "speed_km_per_s": 3.2, "lifetime_ps": 24, "percent_of_heat": 3.4}, {"branch": 3, "at": "q = (1/11, 0, 1/9)", "equivalent_wavevectors": 12, "frequency_cm-1": 48, "speed_km_per_s": 4.5, "lifetime_ps": 5.7, "percent_of_heat": 2.8}, {"branch": 3, "at": "q = (0, 0, 1/9)", "equivalent_wavevectors": 2, "frequency_cm-1": 31, "speed_km_per_s": 4.5, "lifetime_ps": 22, "percent_of_heat": 2.2}, {"branch": 1, "at": "q = (1/11, 0, 0)", "equivalent_wavevectors": 6, "frequency_cm-1": 15, "speed_km_per_s": 2.0, "lifetime_ps": 19, "percent_of_heat": 1.0}, {"branch": 2, "at": "q = (1/11, 1/11, 0)", "equivalent_wavevectors": 6, "frequency_cm-1": 37, "speed_km_per_s": 2.6, "lifetime_ps": 13, "percent_of_heat": 0.9}], "heat_capacity_weighted_anharmonic_linewidth_percent_of_frequency": 2.8, "cubic_forces_at_classical_thermal_displacements_percent_of_harmonic": 17, "four_phonon_percent_of_heat_carrying_phonons_scattering": 15, "tunnelling_percent_of_conductivity": 12}, "structure": {"cell": {"a": 5.055, "c": 5.474}, "sites": [["Pb", "1a", 0, 0, 0], ["Al", "1d", "1/3", "2/3", 0.5], ["I", "1f", "2/3", "1/3", 0.5], ["O", "6l", 0.3836, 0.0038, 0.6933]], "relaxed_in": "r²SCAN", "starting_structure": "a calculated one from the Alexandria database"}, "ground_state": {"method": "r²SCAN", "program": "dft", "energy_above_hull_meV_per_atom": 0, "magnetic_order": "none"}, "notes_on_the_results": {"notes": ["The conductivity would be 19% higher without four-phonon scattering, and 1% lower in the relaxation-time approximation.", "Our own correction for the longest sound waves, which phono3py's mesh samples poorly, gives 9% of the conductivity.", "The grains' walls are taken to scatter every phonon. The conductivity in grains includes 0.34 W/(m K) of tunnelling, which was calculated again with the walls' scattering added to the modes' widths. The values by axis within one grain include tunnelling.", "Tunnelling isn't calculated again for the mean values without four-phonon scattering and with one isotope of each element, but is held at 0.34 W/(m K).", "By the fitted force constants, the lowest optical mode at Γ is 81 cm⁻¹, moving the atoms mostly perpendicular to c, with 55% of its kinetic energy on Pb, 22% on I and 19% on O; and the lowest mode of the waves that double the cell, at L, is 49 cm⁻¹, moving the atoms mostly perpendicular to c, with 83% of its kinetic energy on Pb. A mode can be low because its atoms are heavy, so these shares needn't show which atom is held most loosely.", "A separate calculation of its harmonic spectrum, by frozen waves, found no imaginary mode at its own wavevectors."]}, "run_times": {"this_property": ["Drawing of randomly displaced supercells: 2 s on 4 vCPUs (AMD EPYC).", "r²SCAN single point, 160 runs: from 11 s (27 atoms, 2×2×2 k-mesh) to 53 s (45 atoms, 9 k-points) on 4 vCPUs (Intel Xeon), summing to 71 min.", "r²SCAN single point, 2 runs (45 atoms, 12 k-points): 5 to 7 s each on 16 vCPUs (AMD EPYC).", "r²SCAN DFPT permittivity and Born charges with their ground state (9 atoms, 150 k-points, further k-points of its own for the field's response): 7 s on 16 vCPUs (AMD EPYC).", "phono3py and FourPhonon, phonon Boltzmann transport with three-phonon scattering and randomly sampled four-phonon processes, after a fit of force constants to given forces (9 atoms, 1,089 three-phonon q-points): 4.1 min on 16 vCPUs (AMD EPYC).", "Together these used 5.9 vCPU-hours."]}}